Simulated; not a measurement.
{"material": "amorphous Sn₇₈Al₂₂ oxide", "nominal_atomic_percent": {"Al": 7.61, "O": 65.4, "Sn": 26.99}, "how_its_cells_were_made": "The learned potential PET-MAD-S 1.6 cooled 6 melts of about 103 atoms (starting temperature 3200 to 3600 K) at 70 to 78 K/ps, with its pressure corrected to DFT's, to 45% of their starting temperature, and then to 300 K in a few ps. VASP, in r²SCAN+rVV10 without spin, then relaxed each glass's atoms and volume at 0 K. Springs kept the hot anions from pairing. So fast a quench leaves more disorder than a real glass has, and the composition may really crystallise or unmix.", "cell": "Number 3 of 6. One cell's values scatter about the glass's.", "atoms_in_the_cell": {"Al": 8, "O": 68, "Sn": 28}, "structure": {"method": "A learned potential's quench, last relaxed in r²SCAN+rVV10 by our DFT code.", "cubic_cell_side_angstrom": 10.793, "positions_angstrom": {"Al": [[8.99, 0.41, 1.73], [2.73, 10.45, 7.14], [8.6, 1.13, 4.61], [4.19, 9.1, 5.04], [2.5, 4.07, 1.16], [5.53, 5.5, 3.16], [10.65, 2.78, 7.01], [1.64, 9.01, 3.96]], "O": [[9.66, 4.28, 2.79], [6.59, 3.01, 10.69], [2.06, 0.19, 10.68], [1.08, 7.97, 2.46], [6.34, 5.71, 7.38], [8.62, 2.25, 1.44], [0.86, 3.54, 0.66], [7.1, 10.78, 8.47], [9.89, 1.12, 3.37], [4.41, 7.55, 6.01], [3.6, 2.6, 4.59], [0.85, 10.6, 7.49], [9.46, 7.0, 2.72], [3.27, 8.23, 3.68], [4.29, 0.06, 3.96], [10.77, 6.1, 10.57], [1.65, 10.47, 2.85], [6.06, 9.26, 4.72], [4.98, 9.38, 1.33], [1.84, 4.77, 8.77], [3.66, 3.56, 10.6], [1.38, 2.89, 6.16], [0.41, 5.4, 4.98], [5.62, 3.82, 2.41], [4.92, 0.77, 10.32], [2.75, 5.78, 0.43], [9.02, 3.44, 9.89], [4.65, 10.05, 6.68], [3.19, 2.37, 1.84], [7.88, 5.32, 0.76], [2.64, 5.05, 6.22], [7.98, 8.0, 10.64], [0.68, 2.4, 8.67], [5.74, 3.74, 5.63], [9.15, 8.53, 7.86], [7.67, 2.75, 4.03], [8.53, 6.04, 8.82], [8.71, 7.46, 5.22], [10.64, 0.88, 0.83], [7.19, 3.06, 8.19], [10.4, 4.46, 7.63], [4.34, 4.05, 7.99], [3.1, 9.38, 8.56], [5.25, 8.53, 9.81], [7.28, 5.45, 3.47], [3.68, 6.59, 8.16], [9.27, 2.23, 6.08], [8.51, 5.06, 5.99], [5.73, 5.86, 10.21], [4.3, 5.39, 4.37], [3.15, 1.2, 7.83], [7.94, 0.1, 0.21], [0.84, 7.7, 6.99], [2.33, 5.08, 2.67], [10.6, 9.43, 10.11], [2.61, 8.57, 0.55], [1.24, 2.65, 3.5], [7.11, 8.36, 2.4], [4.92, 6.64, 1.95], [5.82, 1.32, 2.37], [10.73, 9.05, 4.58], [8.72, 10.31, 5.69], [6.76, 1.25, 5.58], [2.42, 9.76, 5.49], [7.88, 10.7, 3.23], [9.43, 0.71, 8.84], [9.71, 9.5, 1.86], [6.67, 8.4, 7.37]], "Sn": [[0.52, 0.52, 9.46], [7.96, 6.86, 7.1], [6.08, 7.71, 0.67], [10.59, 2.55, 2.11], [4.64, 5.52, 6.36], [2.71, 1.21, 3.41], [6.72, 10.24, 6.49], [3.81, 9.93, 10.41], [0.02, 4.28, 9.71], [4.9, 2.27, 0.76], [7.55, 3.33, 6.26], [9.28, 5.67, 4.23], [8.59, 9.62, 9.49], [0.95, 5.81, 6.97], [3.85, 5.32, 9.61], [8.85, 8.8, 3.58], [2.66, 3.03, 7.74], [2.85, 7.1, 2.0], [9.27, 6.76, 0.77], [4.68, 8.28, 7.88], [2.16, 4.22, 4.45], [10.45, 9.28, 6.54], [5.58, 2.36, 4.15], [5.96, 10.09, 2.88], [7.79, 1.68, 9.64], [7.71, 3.83, 2.2], [7.29, 4.7, 9.55], [0.86, 9.62, 1.13]]}}, "density": {"method": "The volume that VASP's r²SCAN+rVV10 gave after the learned potential's quench.", "known_error": "It was 4% from the measured density (root mean square) in 45 oxide glasses and dense films.", "g_per_cm3": 6.11}, "thermal_conductivity": {"method": "Calculated by the harmonic theory of Allen and Feldman, in r²SCAN+rVV10 without spin, by our plane-wave PAW DFT code. That relaxed the cell's atoms again at its volume, to 0.003 eV/Å, and found its force constants by perturbation theory, at 500 eV and Γ. They were interpolated to 4×4×4 wavevectors, with the long-ranged forces of the Born charges. A mode's diffusivity sums its couplings to the others by the heat flux, and we gave that sum's delta function a Gaussian's standard deviation of 1.2 meV, which is four spacings of the lower half of the modes. The modes have Bose–Einstein statistics, and the structure is frozen at every temperature. Anharmonicity, the long free paths of sound waves, any electrons' heat and a film's interfaces are left out.", "known_error": "It usually reads low, and it failed its check on films. For about 55 bulk oxide glasses at room temperature, it gave a median 0.8 of the measured value, and 0.65 to 1.1 for eight in ten. About a quarter of those were measured as diffusivities, which we multiplied by our own heat capacities. For 19 oxide and nitride films the median was 0.8 too, but that range was 0.5 to 1.6, and it predicted the changes between one laboratory's films no better than assuming none. In–Zn and In–Ga–Zn oxides read 0.45 to 0.75, and no oxide of Hf or Zr could be checked. Other temperatures are nearly unchecked, and the cold values can be much lower still, as Si₃N₄'s was at 100 K.", "at_300_k_w_per_m_k": 0.812, "along_x_y_and_z_at_300_k_w_per_m_k": [0.79, 0.803, 0.844], "by_temperature_w_per_m_k": {"100 K": 0.401, "150 K": 0.555, "200 K": 0.67, "250 K": 0.753, "300 K": 0.812, "400 K": 0.887, "500 K": 0.929, "600 K": 0.954}}, "dielectric_response": {"method": "Perturbation theory in r²SCAN+rVV10 by our DFT code, on a shifted 2×2×2 mesh, with the ions' part from the harmonic modes at Γ. One soft mode can dominate that part in a cell.", "known_error": "These weren't themselves checked against measurements. In 356 oxide cells both constants were a median 2% above those of a method in VASP, whose static constant erred by about 25% against measured oxides. That one was 1.6 to 1.8 times too high for five of nine films with much La or Zr, and only 0.4 to 0.6 of the four highest measured constants, those of Nb₂O₅, SrTa₂O₆, LaLuO₃ and a bismuth borate.", "electronic_dielectric_constant": 4.1, "static_dielectric_constant": 16.7, "mean_born_charges_e": {"Al": 2.96, "O": -2.05, "Sn": 4.13}}, "run_times": ["r²SCAN+rVV10 relaxation, perturbation theory with a field and Allen–Feldman sums in our DFT code (104 atoms): 615 s on 16 vCPUs (AMD EPYC)."]}